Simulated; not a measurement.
{"property": "adsorption energy", "adsorbate": "HCl", "adsorbate_name": "hydrogen chloride", "adsorbate_formula": "HCl", "surface": "α-quartz SiO₂(0001) with 9.7 geminal silanols per nm²", "series": ["Adsorption of the hydrides of Si, P, S and Cl on α-quartz SiO₂(0001) with 9.7 geminal silanols per nm², changing the element", "Adsorption of the hydrogen halides on α-quartz SiO₂(0001) with 9.7 geminal silanols per nm², changing the halogen", "Adsorption of chlorinating gases on α-quartz SiO₂(0001) with 9.7 geminal silanols per nm², changing the gas", "Adsorption of HCl on hydroxylated SiO₂, changing its form and face", "Adsorption of HCl on α-quartz SiO₂(0001), changing how the surface is ended"], "definition": "The energy of the slab with one adsorbate, less those of the relaxed clean slab and the free adsorbate, so that a negative one means binding. It has no zero-point, thermal or spin–orbit term.", "method": "Plane-wave PAW DFT, with a dipole correction and Gaussian smearing of 0.01 eV, extrapolated to none. r²SCAN+rVV10 relaxed the slabs at a cutoff of 570 eV with the Γ point. rev-vdW-DF2, RPBE-D3, HSE06-D3 and ωB97M-V are self-consistent single points on those structures, at 510 eV (570 for ωB97M-V). D3 is the dftd3 library's, with zero damping for RPBE and Becke–Johnson damping for HSE06. The free adsorbate is in a box, at Γ. The DFT code's cutoffs are the middle of a smooth edge, and its single points have its search for lower electronic states. The slab's runs have no spin, and that with the adsorbate was tested for a magnetic state.", "slab": "The slab was cut from the bulk crystal, with five planes of Si. Its lowest layers are held at the bulk's places, and their cut bonds are capped with OH. Its top was annealed with the learned potential PET-MAD-S 1.6, and r²SCAN+rVV10 then chose among several forms. Its cell has 35 Si, 84 O and 28 H, and one adsorbate on one side, which is 0.70 per nm².", "search": "The learned potential PET-MAD with D3 proposed poses from 80 starts and 24 further moves. DFT took a few steps in 10 trials, and went on to relax 4. The search was for the whole molecule, and didn't look for its reactions, whose products may lie much lower. Starts were put in contact, so a barrier may lie between the gas and a structure here.", "known_errors": "Against 14 measured energies of small molecules on hydroxylated silica, r²SCAN+rVV10 failed our check. It missed them by 0.51 eV on average (95% of their mean), mostly binding too strongly, and changes between like cases by 0.30 eV (326%). The other methods' errors in the energies were 83% in rev-vdW-DF2, 78% in RPBE-D3, 101% in HSE06-D3 and 93% in ωB97M-V. All but one of those cases set a powder against the best site of a small patch of glass, which has deep hollows and strained Si. They leave out additions across a Si–O bond, by a rule made after the first results. On quartz, the one crystal, r²SCAN+rVV10's error was 5%. None of those adsorbates had Cl. In 76 adsorptions of molecules on silicon and, less often, its oxide and nitride, mostly weak ones, the mean differences from our values corrected to CCSD(T) were 8% (0.05 eV) for r²SCAN+rVV10, 10% for rev-vdW-DF2, 12% for ωB97M-V, 15% for RPBE-D3 and 17% for HSE06-D3. In 70 random cases, two searches that were at least as thorough as this one differed by over 0.05 eV in five (by up to 1.2 eV, or about 50%), and in a sixth only one of them found a minimum with the molecule whole. So a lower structure is missed in a few per cent or more. In 25 cases, 1.3 to 2 times the area moved the energy by 0.02 eV on average (1%), and 0.19 at most. In 27 cases on nine crystalline faces, a slab half as thick again moved it by 0.01 eV on average (1%) and 0.08 at most, but on rutile TiO₂(110) the thickness moved it by up to 0.3 eV (12%).", "adsorption_energy_eV": {"r²SCAN+rVV10": -0.31, "rev-vdW-DF2": -0.29, "RPBE-D3": -0.21, "HSE06-D3": -0.33, "ωB97M-V": -0.19}, "agreement": "The 5 functionals agree on the sign. They span 0.14 eV, or 45% of r²SCAN+rVV10's value.", "in_r²SCAN+rVV10": {"geometry": {"about": "A bond here is a distance within 0.4 Å of the sum of two covalent radii, or 0.3 Å with H.", "binding": "No atom of it is within bonding distance of the surface. It donates 1 hydrogen bond and accepts 1 hydrogen bond.", "hydrogen_bonds_ang": [{"adsorbate Cl–H···O": 1.62}, {"surface O–H···Cl": 2.12}], "height_of_its_lowest_Cl_over_the_outermost_O_ang": 2.34, "its_most_changed_bonds_free_and_adsorbed_ang": {"Cl–H": [[1.278, 1.336]]}, "largest_move_in_the_slab_but_for_H_ang": {"O": 0.37}, "shortest_distance_to_its_periodic_images_ang": 12.14}, "parts_of_the_energy_eV": {"straining_the_slab": 0.26, "straining_the_adsorbate": 0.05, "joining_the_two_in_those_shapes": -0.62}, "rVV10's_term_within_the_whole_eV": -0.09, "bader_charges_e": {"net_on_the_adsorbate's_atoms": -0.02, "at_its_closest_bonds_before_and_after": {"adsorbate H": [0.29, 0.43], "surface O (which had bonds to 1 H and 1 Si)": [-1.5, -1.49], "surface H (which had bonds to 1 O)": [0.64, 0.63], "adsorbate Cl": [-0.29, -0.45]}}, "dipole_of_the_free_adsorbate_debye": 1.12, "shift_of_the_vacuum_level_on_adsorption_eV": 0.15, "vibrations": {"about": "Harmonic and unscaled. The slab is fixed. Modes against the surface are rough, and those under 100 cm⁻¹ aren't listed.", "free_per_cm": [2974], "adsorbed_per_cm": [2223, 749, 648, 129, 107], "change_of_zero_point_energy_on_adsorption_eV": 0.06}, "other_relaxed_structures": [{"binding": "No atom of it is within bonding distance of the surface. It donates 1 hydrogen bond.", "energy_from_the_same_zero_eV": -0.29}], "structure": {"about": "In Å, from the slab's nearest atom, with z along the outward normal.", "cell_ang": [[12.878, 0.0, 0.0], [-6.439, 11.153, 0.0], [0.0, 0.0, 26.0]], "adsorbate": ["Cl 1.61 -0.40 2.43", "H 0.83 -0.15 1.38"], "nearest_atoms_of_the_slab": ["O 0.00 0.00 0.00", "H -0.36 -0.92 -0.06", "H 3.05 0.32 1.04", "Si -0.50 1.32 -0.81", "O -0.48 -2.60 0.15", "O 3.58 0.69 0.31", "O 0.83 2.11 -1.27", "O -1.38 2.30 0.16", "O 1.75 -2.57 -1.26", "H -1.42 -2.85 0.16"]}}, "orbital_levels_from_the_vacuum_eV": {"about": "A thin slab's edges differ from a thick crystal's, and may be those of either face. An empty level within 1.2 eV of the vacuum is left out.", "r²SCAN+rVV10": {"clean_slab_over_the_whole_zone": {"highest_filled": -8.37, "lowest_empty": -1.91}, "free_adsorbate": {"highest_filled": -8.34}, "with_the_adsorbate_on_the_mesh": {"highest_filled": -8.41, "lowest_empty": -2.05, "shares_of_those_on_the_adsorbate": [0.9, 0.01]}}, "HSE06": {"clean_slab_over_the_whole_zone": {"highest_filled": -9.29, "lowest_empty": -1.64}, "free_adsorbate": {"highest_filled": -9.09}, "with_the_adsorbate_on_the_mesh": {"highest_filled": -9.12, "lowest_empty": -1.78, "shares_of_those_on_the_adsorbate": [0.95, 0.01]}}}, "runs_below": "They are those on the slab with its adsorbate, and any that ran out of memory. The references' had like inputs, and are left out with their warnings. The first steps were stopped after six on purpose, which the DFT code can call a failure.", "run_times": ["search for poses with the learned potential PET-MAD-S 1.6.0 and D3 (149 atoms): 1,740 s on 16 vCPUs (AMD EPYC).", "r²SCAN+rVV10 first steps from several poses in the DFT code, 3 runs (149 atoms): 154 to 308 s each on 8 vCPUs (AMD EPYC).", "r²SCAN+rVV10 relaxation, 3 runs (149 atoms): 31 to 131 s each on 8 vCPUs (AMD EPYC).", "r²SCAN+rVV10 forces at displaced structures, for vibrations, in the DFT code (149 atoms): 342 s on 8 vCPUs (AMD EPYC).", "r²SCAN+rVV10 single point, 2 runs (149 atoms): 116 to 138 s each on 8 vCPUs (AMD EPYC).", "rev-vdW-DF2 and RPBE single points (149 atoms): 41 s on 8 vCPUs (AMD EPYC).", "HSE06 single point (149 atoms): 24 s on one H100.", "ωB97M-V single point (149 atoms): 18 s on one H200."]}